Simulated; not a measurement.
{"formula": "PbSe2", "space_group": "Pa-3", "property": "point defect", "of": {"defect": "Br on Se's site"}, "method": {"name": "r²SCAN+rVV10 supercell at one k-point, searched from several starting structures in PBEsol, corrected for its size, and set against HSE06's band edges", "program": "VASP 6.6.1, with our DFT code for the band edges and the permittivity, and pydefect 0.10.1 for the correction"}, "notes": ["Charges from +3 to −1 were calculated, in a supercell of 48 atoms whose images lie 12.4 Å apart. There, at one mean-value k-point, away from Γ, VASP relaxed twelve defect structures with PBEsol, and then, with r²SCAN+rVV10, the best at each charge that the defect held. A relaxation stops, often at its first step in the second functional, once it is predicted to gain under 4 meV more in the first or 8 meV in the second, and that gain is counted. One that runs out of steps may have up to 50 meV left. The size correction (after Kumagai and Oba) uses a static permittivity of 24.", "Only the nearest neighbours are listed, so longer bonds may be left out.", "The remaining notes are on the crystal's structure and ground state.", "The ground state's two gaps alone don't show whether spin–orbit coupling has inverted the bands.", "Without spin–orbit coupling, the gap in r²SCAN+rVV10 of a compound of Pb, Bi or Po can be far wider than the real one, as it is in PbTe and Bi₂Te₃.", "With spin–orbit coupling a gap in r²SCAN+rVV10 is usually too narrow, unless the bands are inverted, so it needn't be nearer the real one than the gap without."], "caution": "Some of these results are doubtful; see the notes after them.", "values": {"host_band_gap_eV": 0.92, "stable_charges": null, "transition_levels": [{"charges": "0/-1", "above_valence_band_eV": null, "below_conduction_band_eV": null}], "formation_energy_with_fermi_level_at_valence_band_top_eV": {"0": null, "-1": 0.28}, "formation_energy_with_fermi_level_in_mid_gap_eV": null, "growth_for_these_energies": {"favours_the_defect": "most", "chemical_potentials_from_elements_at_0_K_eV": {"Br": -1.08, "Se": 0.0}, "in_equilibrium_with": ["the phases into which the crystal would decompose, in its place", "Br₂ gas at 1000 K and 1 bar", "elemental Se"]}}, "structure": {"cell": {"a": 7.179}, "sites": [["Pb", "4a", 0, 0, 0], ["Se", "8c", 0.4048, 0.4048, 0.4048]], "relaxed_in": "r²SCAN+rVV10", "starting_structure": "a calculated one from the Open Quantum Materials Database"}, "ground_state": {"method": "r²SCAN+rVV10", "program": "our DFT code", "energy_above_hull_meV_per_atom": 67, "magnetic_order": "none"}, "repeats": [{"of": "the study of a defect", "report": ["Where the record gives no value, any figure that this repeat has for it isn't a value either.", "With r²SCAN+rVV10, our DFT code recomputed the charge states that are stable or nearly so, on VASP's structures, with its own PAW files and elemental energies. The conditions of growth, the permittivity and HSE06's shift of the band edges weren't recomputed. Our DFT code's orbitals weren't examined, so VASP's runs decide which states count, and which of them move with a band edge. VASP's values are in brackets. Counting from the valence-band top, it has (0/−1) shallow, under 0.01 eV from the valence-band top by a hydrogen-like model (shallow, under 0.01 eV from the valence-band top by a hydrogen-like model). The defect's formation energy in mid-gap is −0.17 eV (−0.18 eV). A shallow level comes from our DFT code's own mass, but the search for a deeper state wasn't repeated.", "VASP finds no donor level, and the states that our DFT code repeated give none. A shallow level is a hydrogen-like estimate from our DFT code's own mass, and the search for a deeper state wasn't repeated.", "The repeat doesn't remove any doubt that the notes give."], "run_times": {"this_calculation": ["Our DFT code, r²SCAN+rVV10 single point, 2 runs (48 atoms, 1 k-point): 31 s (charged cell) and 35 s on 4 vCPUs (AMD EPYC).", "pydefect, finite-size charge corrections: 2 s on 4 vCPUs (AMD EPYC).", "Our DFT code, r²SCAN+rVV10 single point with band energies, 2 runs (12 atoms, 54 k-points): 12 s (bands at 4 k-points) and 20 s (bands at 26 k-points) on 4 vCPUs (AMD EPYC).", "Together these used 6.7 vCPU-minutes."]}}], "notes_on_the_results": {"notes": ["Aligned by the mean electrostatic potential, HSE06's valence-band top lies 0.11 eV below r²SCAN+rVV10's, and its conduction-band bottom 0.26 eV above r²SCAN+rVV10's, whose gap is 0.54 eV with the supercell's settings. These values leave out spin–orbit coupling, which narrows the ground state's gap by 0.44 eV. Unless it is said below, a deep level stays put while those edges move, so its depth changes by that edge's shift.", "At a charge of −1, it has 3 Pb at 2.98 Å and 1 Se at 3.59 Å, where Se had 1 Se at 2.37 Å and 3 Pb at 3.06 Å, and lies 0.8 Å off the site.", "These energies put the crystal 67 meV per atom above its competing phases of other formulas, so it is taken as level with them, which narrows the chemical potentials' range or fixes them.", "By a count of its electrons it could be a donor, but no run at a positive charge gave a state that is counted. r²SCAN's valence band lies above HSE06's, and may cover a donor level. So any level near that band may be wrong, and a positive charge may be stable. The hole at a charge of 0 may then be deep, so that charge's energy and levels aren't settled. That charge may be the lowest in mid-gap, so the energy there isn't settled.", "These numbers aren't settled, and are only for information. The charges that came out stable are 0 and −1. With the Fermi level at the valence-band top, the formation energy came out at 0.27 eV at a charge of 0. Counted from the valence-band top, the runs put the level (0/−1) at 0.01 eV. In mid-gap the formation energy came out at −0.18 eV.", "Br₂ is taken as no richer than at 1000 K and 1 bar, and all else is at 0 K. With the Fermi level less than 0.64 eV below the conduction-band bottom its energy is below zero, so it would form until it had pushed the Fermi level back. No growth is in equilibrium with so unstable a crystal. Its own atoms' chemical potentials are on average 0.07 eV higher than those that are used, and one element's may be many times that, which would shift the formation energies, but not the levels.", "The remaining notes are on the crystal's structure and ground state.", "Another structure of this formula, one from the Materials Project in space group I4/mcm, lies 37 meV per atom below the crystal."], "on_the_method": {"known_error": "Twenty donors' levels were 0.15 eV from measured ones on average, but the seven deeper than 0.1 eV were 0.4 off and the worst 1.4; formation energies were 0.5 eV off for Schottky and Frenkel pairs, nearly all in halides, and a like calculation of neutral oxygen vacancies was 0.8 eV off."}}, "run_times": {"this_property": ["Our DFT code, r²SCAN single point, 2 runs (12 atoms): 8 s (32 k-points) and 10 s (108 k-points) on 4 vCPUs (AMD EPYC).", "Our DFT code, r²SCAN single point with band energies, 3 runs (12 atoms, 54 k-points): from 10 s (bands at 7 k-points) to 17 s (bands at 36 k-points) on 4 vCPUs (AMD EPYC), summing to 40 s.", "Our DFT code, HSE06 single point with band energies (12 atoms, 54 k-points, bands at 2 k-points): 82 s on 16 vCPUs (AMD EPYC).", "Our DFT code, r²SCAN single point with band energies (12 atoms, 54 k-points, bands at 4 k-points): 8 s on 4 vCPUs (AMD EPYC).", "Our DFT code, r²SCAN DFPT Γ-point phonons, permittivity and Born charges with their ground state (12 atoms, 54 k-points, 6×6×6 k-mesh for the density and further k-points of its own for the field's response): 64 s on 16 vCPUs (AMD EPYC).", "pydefect, finite-size charge corrections, 11 runs: 2 to 4 s each on 4 vCPUs (AMD EPYC), summing to 31 s.", "Its runs, timed or not, include those on the perfect crystal, and any on an element, but not those behind its hull of competing phases."]}}